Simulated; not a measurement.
{"material": "amorphous SiO₂/largely crystalline HfO₂ with an oxide layer of 50% P and 50% Y", "family": "dipole layers between amorphous silica and largely crystalline hafnia", "design": {"dopant": "P", "codopant": "Y", "share": 50}, "added_cations_1e14_per_cm2": {"P": 3.63, "Y": 3.63}, "method": "Learned potentials made this structure. NEP89 quenched the two films, and PET-MAD relaxed them, and then, with every mass set to 25 u, melted the middle of the stack at 5000 K, held it at 3200 K for 4.5 ps, cooled it to 1400 K in 9 ps and then to 100 K, and relaxed it. r²SCAN at 500 eV (PAW, Γ point, dipole correction) then relaxed it for up to 12 steps, towards 0.12 eV/Å. Atoms tagged 0 stayed where the potentials put them, and those tagged 2 moved as one body. A threshold shift is the vacuum step of a blank, which is the same stack with a layer of HfO₂, less this stack's. In trials with P alone, no chain of bonds joined the silica to the hafnia in 3 of 16 cells. The shift of such a cell is that of two separate faces with the oxide between them, and not of a bonded gate stack.", "check_against_measurements": "This method missed its check: for six elements, differences between mean shifts were 0.32 V off, where 0.25 was allowed and predicting no change gives 0.44. That supports a large change's direction, and not its size. The other quantities are unchecked. No measured shift was compared for P. Measured with Y alone, in other stacks: −0.14 V for 0.1 nm of its oxide, and −0.22 V for 0.7 nm (Zheng et al., IEEE Transactions on Electron Devices, 2022).", "limits": "There is no silicon channel, gate metal or fixed charge, and the layer was put at the interface by hand. The potentials have no explicit long-range electrostatics. PET-MAD's energies favour large dipoles more than r²SCAN's do, so it probably exaggerates differences between layers. The slab's free faces can set its gap.", "note": "This is one small glass. Its step scatters by about 0.8 V from glass to glass, so only the mean of many is a prediction. A state's shares are as the DFT code divides it among the atoms, and another division would give other shares.", "caution": "Some of these results are doubtful; see the notes after them.", "zero_of_the_shifts": "The blank only adds HfO₂ to HfO₂, which should shift nothing, yet its vacuum step lies 0.26 ± 0.05 V from that of the stack with no layer, for an unknown cause. So the zero of these shifts is unsure by about that much, and those from the blank were mostly more negative than the measured ones.", "threshold_shift_of_all_cells_V": {"mean": -0.352, "standard_error": 0.103, "cells": 126, "mean_from_the_stack_with_no_layer": -0.091}, "r2SCAN": {"vacuum_step_hafnia_less_silica_eV": -1.436, "slab_gap_eV": 4.208, "highest_filled_state_shares": {"Si": 0.04, "O": 0.95, "Hf": 0.0, "P": 0.0, "Y": 0.01}, "lowest_empty_state_shares": {"Si": 0.0, "O": 0.39, "Hf": 0.6, "P": 0.0, "Y": 0.0}, "threshold_shift_V": -0.169, "largest_force_left_eV_per_angstrom": 0.124, "dopants": {"P": {"effective_coordination_number": 3.98, "oxygen_bond_angstrom": 1.533, "share_of_its_oxygens_on_Si": 0.12, "share_of_its_oxygens_on_Hf": 0.62}, "Y": {"effective_coordination_number": 4.35, "oxygen_bond_angstrom": 2.189, "share_of_its_oxygens_on_Si": 0.33, "share_of_its_oxygens_on_Hf": 0.4}}, "Si_O_Si_bridges": 43, "oxygens_on_one_Si": 9, "O_O_bonds": 0}, "structure_from_the_learned_potentials": {"cell_angstrom": [10.5, 10.5, 30.0], "elements": "Si Si O O Si O O Si O Si Si Si O O O O Si Si O O O O Si O O O O O Si O Si O O O O O Si O Si O Si O O O O O O O O O Si O Si Si Si Si O Si O O O O O Si Si O O O O O O Si O Hf O Hf O O O O O O O O O Hf O Hf Hf O O O O O O Hf Hf O Hf Hf O O O O O O Hf Hf O Hf Hf Hf O O Hf O Hf O O Hf O Hf O O Hf Hf O Hf O O O O O O Hf O O O O Hf O Hf O O P P O P O O O O Y O O O O O O O O Y P O Y O O Y", "tags": "011000010001101000101101010110100101011010111000000101110001111011010101222121111121211212211212111121122221112122212222222212112221112211221111111111111111111111111111", "positions_angstrom": [[4.136, 7.156, 6.387], [6.826, 9.097, 11.384], [5.304, 4.829, 10.921], [8.192, 3.64, 8.705], [0.783, 10.255, 6.038], [3.46, 0.611, 9.071], [5.888, 6.121, 8.605], [5.356, 6.433, 11.424], [10.328, 5.417, 7.983], [1.398, 2.364, 6.532], [1.23, 7.497, 5.958], [9.468, 5.425, 12.216], [8.387, 9.334, 11.09], [1.045, 3.868, 6.108], [4.258, 2.265, 10.715], [9.166, 0.664, 8.904], [3.33, 0.616, 7.463], [4.938, 7.411, 9.002], [5.147, 6.527, 12.963], [4.761, 0.127, 6.924], [0.378, 0.591, 12.789], [9.65, 5.407, 13.83], [5.347, 4.935, 7.583], [2.786, 0.087, 11.659], [4.253, 4.158, 8.492], [6.534, 7.536, 10.931], [7.31, 9.97, 7.14], [1.31, 6.454, 9.954], [9.628, 8.29, 10.915], [4.71, 5.647, 6.267], [8.241, 3.381, 10.311], [0.608, 2.029, 7.913], [0.932, 1.259, 5.403], [1.299, 1.472, 10.198], [3.703, 7.352, 7.945], [2.668, 4.299, 10.596], [5.804, 9.42, 7.208], [6.918, 2.449, 10.546], [10.471, 1.706, 13.901], [8.168, 1.87, 6.758], [10.412, 1.672, 9.353], [9.794, 10.191, 6.635], [5.994, 10.457, 10.862], [1.978, 8.988, 13.475], [2.216, 6.036, 12.609], [0.265, 6.257, 5.514], [1.03, 7.616, 7.587], [5.348, 8.243, 6.14], [2.071, 10.156, 7.057], [5.714, 8.797, 8.712], [7.937, 3.423, 7.131], [9.646, 2.596, 10.428], [8.584, 0.428, 7.382], [2.835, 1.105, 10.441], [4.162, 3.987, 10.137], [1.675, 5.469, 11.212], [6.418, 3.913, 6.955], [10.377, 4.962, 6.421], [2.784, 7.264, 5.53], [4.213, 7.124, 10.433], [0.517, 9.071, 11.217], [8.261, 4.602, 11.401], [5.861, 1.731, 12.869], [0.256, 6.779, 8.752], [1.383, 9.911, 12.35], [9.367, 7.015, 11.869], [2.973, 2.084, 6.834], [9.602, 7.716, 9.38], [0.846, 8.879, 5.187], [0.272, 4.743, 11.546], [8.918, 4.305, 6.176], [5.849, 1.525, 11.301], [3.352, 0.279, 24.749], [9.972, 7.277, 23.285], [5.838, 2.028, 22.985], [5.561, 3.485, 19.279], [5.836, 5.527, 22.992], [10.494, 7.215, 17.001], [4.883, 10.089, 18.88], [7.361, 3.898, 20.251], [4.511, 5.181, 18.957], [9.431, 8.911, 19.13], [0.587, 9.025, 22.993], [2.048, 4.608, 17.264], [0.584, 5.528, 22.998], [3.455, 5.999, 17.219], [4.589, 0.507, 21.111], [2.059, 2.028, 24.377], [3.432, 8.433, 19.516], [8.601, 3.776, 24.754], [8.561, 2.033, 22.789], [6.429, 9.105, 12.947], [4.524, 3.795, 21.169], [3.314, 2.034, 22.793], [7.395, 6.959, 20.356], [9.972, 3.777, 23.282], [8.553, 2.225, 20.641], [6.892, 3.85, 15.099], [0.436, 3.802, 18.042], [3.307, 5.419, 20.597], [5.837, 9.026, 22.99], [9.363, 0.273, 21.035], [9.721, 3.723, 21.238], [3.313, 9.025, 22.796], [3.35, 3.777, 24.751], [8.559, 5.526, 22.797], [2.058, 5.526, 24.382], [0.3, 7.352, 18.858], [3.896, 7.994, 17.662], [8.332, 8.634, 20.744], [2.058, 9.026, 24.38], [0.171, 0.147, 19.384], [8.601, 0.28, 24.744], [8.599, 7.277, 24.755], [7.307, 9.026, 24.378], [9.88, 7.213, 21.131], [9.975, 0.278, 23.276], [6.159, 3.776, 24.803], [3.309, 5.526, 22.795], [7.309, 2.028, 24.374], [3.349, 7.276, 24.75], [4.725, 0.278, 23.279], [6.162, 0.279, 24.803], [0.909, 3.776, 24.809], [8.667, 5.473, 20.656], [7.307, 5.526, 24.38], [5.342, 8.833, 15.094], [2.965, 2.233, 20.661], [0.912, 0.278, 24.803], [0.909, 7.279, 24.813], [6.159, 7.278, 24.806], [1.281, 2.054, 17.307], [2.294, 6.602, 19.183], [6.543, 1.496, 19.764], [4.721, 3.777, 23.278], [8.561, 9.023, 22.795], [9.99, 5.425, 19.102], [4.184, 7.28, 20.974], [0.587, 2.029, 22.99], [4.722, 7.275, 23.279], [0.42, 10.246, 17.422], [6.956, 1.837, 14.524], [10.081, 4.368, 16.404], [4.077, 2.21, 19.049], [1.145, 0.741, 16.521], [5.67, 0.242, 20.045], [0.19, 0.899, 15.335], [6.36, 4.526, 16.371], [6.652, 9.706, 20.529], [4.922, 5.034, 16.186], [8.893, 2.04, 13.885], [1.54, 8.977, 19.5], [4.553, 10.287, 16.598], [7.436, 10.3, 14.841], [7.666, 7.821, 14.762], [2.518, 0.23, 16.129], [1.976, 3.92, 20.205], [6.399, 3.472, 17.499], [7.229, 5.688, 16.824], [2.66, 6.383, 15.433], [5.613, 1.37, 15.863], [1.172, 4.764, 14.819], [6.766, 8.985, 14.473], [1.031, 2.906, 13.898], [3.428, 7.487, 13.81], [1.627, 0.896, 20.414], [9.754, 2.067, 19.062], [8.952, 6.328, 15.765]]}, "structure_after_r2SCAN": {"cell_angstrom": [10.5, 10.5, 30.0], "elements": "Si Si O O Si O O Si O Si Si Si O O O O Si Si O O O O Si O O O O O Si O Si O O O O O Si O Si O Si O O O O O O O O O Si O Si Si Si Si O Si O O O O O Si Si O O O O O O Si O Hf O Hf O O O O O O O O O Hf O Hf Hf O O O O O O Hf Hf O Hf Hf O O O O O O Hf Hf O Hf Hf Hf O O Hf O Hf O O Hf O Hf O O Hf Hf O Hf O O O O O O Hf O O O O Hf O Hf O O P P O P O O O O Y O O O O O O O O Y P O Y O O Y", "tags": "011000010001101000101101010110100101011010111000000101110001111011010101222121111121211212211212111121122221112122212222222212112221112211221111111111111111111111111111", "positions_angstrom": [[4.136, 7.156, 6.387], [6.825, 9.082, 11.562], [5.183, 4.869, 10.987], [8.192, 3.64, 8.705], [0.783, 10.255, 6.038], [3.46, 0.611, 9.071], [5.888, 6.121, 8.605], [5.23, 6.48, 11.521], [10.328, 5.417, 7.983], [1.398, 2.364, 6.532], [1.23, 7.497, 5.958], [9.403, 5.36, 12.245], [8.389, 9.268, 11.211], [1.045, 3.868, 6.108], [4.25, 2.24, 10.716], [9.166, 0.664, 8.904], [3.33, 0.616, 7.463], [4.938, 7.411, 9.002], [5.018, 6.589, 13.065], [4.761, 0.127, 6.924], [0.261, 0.46, 12.682], [9.293, 5.218, 13.855], [5.347, 4.935, 7.583], [2.75, 0.044, 11.659], [4.253, 4.158, 8.492], [6.492, 7.538, 11.129], [7.31, 9.97, 7.14], [1.264, 6.358, 9.93], [9.619, 8.226, 10.957], [4.71, 5.647, 6.267], [8.229, 3.343, 10.293], [0.608, 2.029, 7.913], [0.932, 1.259, 5.403], [1.291, 1.44, 10.194], [3.703, 7.352, 7.945], [2.592, 4.197, 10.549], [5.804, 9.42, 7.208], [6.9, 2.419, 10.546], [10.189, 1.348, 13.918], [8.168, 1.87, 6.758], [10.417, 1.661, 9.35], [9.794, 10.191, 6.635], [6.008, 10.422, 10.972], [1.954, 8.958, 13.526], [2.37, 6.141, 12.379], [0.265, 6.257, 5.514], [1.03, 7.616, 7.587], [5.348, 8.243, 6.14], [2.071, 10.156, 7.057], [5.714, 8.797, 8.712], [7.937, 3.423, 7.131], [9.654, 2.597, 10.42], [8.584, 0.428, 7.382], [2.821, 1.07, 10.448], [4.12, 3.983, 10.142], [1.66, 5.413, 11.188], [6.418, 3.913, 6.955], [10.377, 4.962, 6.421], [2.784, 7.264, 5.53], [4.21, 7.18, 10.427], [0.549, 8.943, 11.207], [8.252, 4.581, 11.346], [5.769, 1.753, 12.876], [0.256, 6.779, 8.752], [1.365, 9.821, 12.343], [9.379, 6.95, 11.923], [2.973, 2.084, 6.834], [9.584, 7.681, 9.409], [0.846, 8.879, 5.187], [0.308, 4.721, 11.76], [8.918, 4.305, 6.176], [5.825, 1.508, 11.317], [2.649, -0.342, 24.729], [9.269, 6.655, 23.265], [5.135, 1.406, 22.965], [4.947, 2.908, 19.305], [5.133, 4.905, 22.972], [9.964, 6.565, 16.927], [4.321, 9.52, 18.818], [6.706, 3.285, 20.316], [3.878, 4.572, 18.97], [8.796, 8.286, 19.081], [-0.116, 8.404, 22.973], [1.38, 4.152, 17.276], [-0.119, 4.906, 22.978], [2.911, 5.431, 17.226], [3.93, -0.1, 21.061], [1.356, 1.406, 24.357], [2.808, 7.857, 19.503], [7.898, 3.154, 24.734], [7.858, 1.411, 22.77], [6.479, 9.208, 13.149], [3.859, 3.167, 21.143], [2.611, 1.413, 22.773], [6.743, 6.361, 20.327], [9.269, 3.156, 23.262], [7.93, 1.616, 20.624], [6.644, 3.648, 15.27], [-0.212, 3.226, 18.078], [2.645, 4.827, 20.581], [5.134, 8.405, 22.97], [8.731, -0.342, 21.007], [9.076, 3.118, 21.218], [2.61, 8.404, 22.776], [2.647, 3.155, 24.732], [7.856, 4.905, 22.777], [1.355, 4.904, 24.362], [-0.321, 6.747, 18.801], [3.357, 7.327, 17.74], [7.686, 8.023, 20.706], [1.355, 8.404, 24.36], [-0.471, -0.476, 19.344], [7.898, -0.342, 24.724], [7.896, 6.656, 24.735], [6.604, 8.404, 24.358], [9.206, 6.614, 21.133], [9.272, -0.344, 23.257], [5.456, 3.154, 24.783], [2.606, 4.905, 22.775], [6.606, 1.406, 24.354], [2.646, 6.655, 24.73], [4.022, -0.344, 23.259], [5.459, -0.342, 24.783], [0.206, 3.154, 24.789], [8.006, 4.876, 20.646], [6.604, 4.904, 24.36], [4.966, 8.72, 15.104], [2.345, 1.614, 20.595], [0.209, -0.343, 24.783], [0.206, 6.658, 24.793], [5.456, 6.656, 24.786], [0.699, 1.577, 17.233], [1.647, 6.028, 19.225], [5.923, 0.896, 19.753], [4.018, 3.155, 23.258], [7.858, 8.402, 22.775], [9.351, 4.855, 19.115], [3.529, 6.675, 20.97], [-0.116, 1.407, 22.97], [4.019, 6.653, 23.259], [-0.247, 9.795, 17.359], [6.659, 1.648, 14.619], [9.389, 3.824, 16.485], [3.488, 1.608, 18.967], [0.642, 0.217, 16.532], [5.046, -0.358, 20.026], [-0.059, 0.296, 15.181], [5.891, 4.151, 16.532], [6.004, 9.113, 20.56], [4.431, 4.484, 16.234], [8.594, 1.626, 13.916], [0.899, 8.396, 19.394], [4.161, 10.249, 16.584], [7.012, 10.155, 15.331], [7.287, 7.662, 14.993], [2.05, -0.346, 16.41], [1.344, 3.294, 20.134], [5.974, 3.043, 17.6], [6.608, 5.391, 17.04], [2.247, 5.905, 15.414], [5.021, 1.342, 15.667], [0.595, 4.423, 15.104], [6.463, 8.879, 14.687], [0.635, 2.612, 14.124], [3.175, 7.263, 13.983], [1.002, 0.291, 20.348], [9.139, 1.484, 19.046], [8.276, 5.849, 15.749]]}, "notes_on_the_results": {"known_limit": "The melt's height was fixed by an assumed volume for each oxide, mostly near its crystal's, so the added thickness largely repeats that input, and says little about which volumes suit a glass. Also, the blank's own HfO₂ opens about two Si–O–Si bridges a cell, and leaves about four more oxygens on one Si, so a gain in bridges against the blank needn't mean that a layer makes any. "}, "run_times": ["melt and quench of 2 cells with the learned potential PET-MAD, 64 runs (168 atoms): 2,067 to 4,628 s each on 4 vCPUs (AMD EPYC, Intel Xeon).", "r²SCAN relaxation, 128 runs (168 atoms): 126 to 1,154 s each on 16 vCPUs (AMD EPYC, Intel Xeon).", "HSE06 single point, 4 runs (168 atoms): 426 to 1,003 s each on 16 vCPUs (AMD EPYC, Intel Xeon)."]}